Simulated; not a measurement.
{"material": "amorphous SiO₂/largely crystalline HfO₂ with an oxide layer of Cs", "family": "dipole layers between amorphous silica and largely crystalline hafnia", "design": {"dopant": "Cs", "codopant": null, "share": 50}, "added_cations_1e14_per_cm2": {"Cs": 7.26}, "method": "Learned potentials made this structure. NEP89 quenched the two films, and PET-MAD relaxed them, and then, with every mass set to 25 u, melted the middle of the stack at 5000 K, held it at 3200 K for 4.5 ps, cooled it to 1400 K in 9 ps and then to 100 K, and relaxed it. r²SCAN at 500 eV (PAW, Γ point, dipole correction) then relaxed it for up to 12 steps, towards 0.12 eV/Å. Atoms tagged 0 stayed where the potentials put them, and those tagged 2 moved as one body. The undoped stacks' and crystalline oxides' values were calculated beforehand in the DFT code, with the same PAW files. A threshold shift is the vacuum step of a blank, which is the same stack with a layer of HfO₂, less this stack's.", "check_against_measurements": "This method missed its check: for six elements, differences between mean shifts were 0.32 V off, where 0.25 was allowed and predicting no change gives 0.44. That supports a large change's direction, and not its size. The other quantities are unchecked. No measured shift was compared for Cs.", "limits": "There is no silicon channel, gate metal or fixed charge, and the layer was put at the interface by hand. The potentials have no explicit long-range electrostatics. PET-MAD's energies favour large dipoles more than r²SCAN's do, so it probably exaggerates differences between layers. The slab's free faces can set its gap. The melt's height is fixed by an assumed volume for each oxide, which the added thickness mostly repeats.", "note": "This is one small glass. Its step scatters from glass to glass by 0.6 to 1.2 V, depending on the layer, so only the mean of many is a prediction. A state's shares are as the DFT code divides it among the atoms, and another division would give other shares.", "zero_of_the_shifts": "The blank only adds HfO₂ to HfO₂, which should shift nothing, yet its vacuum step lies 0.26 ± 0.05 V from that of the stack with no layer, for an unknown cause. So the zero of these shifts is unsure by about that much, and those from the blank were mostly more negative than the measured ones.", "threshold_shift_of_all_cells_V": {"mean": -2.41, "standard_error": 0.131, "cells": 118, "mean_from_the_stack_with_no_layer": -2.133}, "r2SCAN": {"vacuum_step_hafnia_less_silica_eV": 2.235, "slab_gap_eV": 2.147, "highest_filled_state_shares": {"O": 0.95, "Si": 0.0, "Hf": 0.05, "Cs": 0.0}, "lowest_empty_state_shares": {"O": 0.71, "Si": 0.26, "Hf": 0.0, "Cs": 0.03}, "threshold_shift_V": -3.252, "largest_force_left_eV_per_angstrom": 0.14, "dopants": {"Cs": {"effective_coordination_number": 5.78, "oxygen_bond_angstrom": 3.071, "share_of_its_oxygens_on_Si": 0.66, "share_of_its_oxygens_on_Hf": 0.34}}, "Si_O_Si_bridges": 46, "oxygens_on_one_Si": 4, "O_O_bonds": 0}, "structure_from_the_learned_potentials": {"cell_angstrom": [10.5, 10.5, 31.0], "elements": "O Si O O O Si Si Si Si O O Si O O O O Si O O O O O O Si O Si O O O O O Si O O O O Si O O Si O O Si O Si Si O O O Si Si Si Si O Si Si O Si O O O Si Si O O O O O O O O O O Hf O O O Hf Hf Hf O O O Hf O O O O Hf Hf Hf Hf O Hf Hf O O O O O Hf Hf O O O Hf Hf Hf O O O O O O O Hf O O O O O O O Hf O O Hf Hf Hf O O Hf O O O O Hf O O O O O O Hf Cs Cs Cs Cs O O O Cs Cs Cs O Cs", "tags": "100111011111110000011000110101110111101010111000010100011101000001110001222211122121211111112122112221212221222211121112211212122111221122112212111111111111", "positions_angstrom": [[4.629, 9.341, 12.156], [4.524, 10.298, 6.072], [1.972, 4.996, 6.618], [3.372, 0.007, 10.136], [2.089, 5.503, 10.748], [3.637, 2.955, 12.623], [3.104, 3.962, 7.188], [0.924, 6.124, 11.68], [5.954, 9.16, 11.211], [0.912, 8.833, 10.408], [0.306, 4.966, 12.58], [0.902, 8.898, 12.09], [3.858, 1.372, 12.365], [6.817, 0.009, 11.454], [4.598, 0.019, 7.71], [3.506, 0.895, 5.409], [0.924, 6.164, 7.084], [7.426, 4.479, 6.465], [9.435, 8.549, 8.782], [10.083, 3.084, 14.069], [8.711, 1.728, 12.3], [1.912, 10.171, 7.014], [0.801, 6.593, 8.653], [9.848, 1.529, 6.416], [1.529, 7.389, 12.502], [8.548, 2.467, 13.808], [3.828, 8.836, 5.848], [7.355, 2.51, 10.252], [4.62, 3.964, 6.521], [2.113, 3.154, 13.157], [4.686, 6.047, 10.506], [0.056, 7.697, 9.606], [3.237, 8.404, 8.367], [4.77, 3.435, 13.644], [5.806, 5.679, 12.914], [1.338, 4.931, 15.066], [3.476, 10.441, 11.775], [7.57, 10.186, 7.666], [7.476, 3.697, 13.563], [2.565, 8.672, 6.892], [10.106, 9.229, 12.875], [9.697, 3.078, 6.823], [6.061, 4.416, 14.005], [6.594, 7.7, 11.533], [6.046, 6.145, 11.402], [2.15, 1.126, 6.292], [9.974, 0.565, 7.73], [9.91, 5.659, 6.7], [6.497, 2.114, 7.052], [3.511, 4.95, 10.224], [7.138, 0.727, 6.482], [7.9, 1.162, 11.042], [8.919, 4.444, 7.171], [8.658, 4.427, 8.79], [4.135, 9.626, 8.995], [7.342, 4.04, 9.686], [5.485, 9.057, 9.671], [0.881, 4.069, 13.851], [6.092, 4.233, 8.668], [2.097, 9.979, 12.445], [2.488, 2.455, 7.188], [8.942, 10.105, 8.548], [6.124, 3.7, 7.124], [1.508, 7.546, 6.41], [8.492, 1.073, 5.637], [7.205, 5.189, 10.803], [8.854, 0.368, 9.981], [10.13, 6.678, 10.82], [3.309, 4.565, 8.654], [6.03, 0.002, 5.536], [0.724, 1.404, 5.559], [3.81, 3.631, 11.132], [3.588, 2.676, 23.773], [5.338, 3.793, 24.054], [0.092, 5.203, 23.572], [5.332, 5.164, 25.523], [1.761, 6.568, 21.899], [7.1, 0.111, 21.479], [7.001, 5.45, 21.369], [7.091, 1.21, 25.164], [7.089, 10.453, 23.582], [8.845, 1.273, 21.852], [1.837, 10.413, 25.536], [5.39, 2.636, 20.439], [7.086, 7.927, 23.765], [5.426, 9.278, 21.824], [1.815, 9.295, 21.953], [0.023, 6.731, 19.882], [1.782, 7.858, 20.398], [3.703, 0.038, 21.372], [0.071, 5.35, 21.463], [1.624, 2.73, 19.857], [3.577, 5.204, 23.573], [8.784, 2.682, 20.436], [8.842, 3.791, 24.057], [8.835, 5.166, 25.524], [5.412, 1.333, 21.936], [5.339, 4.071, 21.95], [8.844, 10.414, 25.534], [5.339, 10.414, 25.537], [5.336, 9.044, 24.064], [3.465, 5.3, 21.328], [3.585, 10.452, 23.58], [3.619, 3.695, 20.032], [0.091, 2.676, 23.775], [3.582, 6.455, 25.158], [1.839, 3.794, 24.061], [0.14, 0.149, 21.386], [0.09, 10.454, 23.576], [0.085, 7.928, 23.768], [5.342, 2.356, 25.584], [1.831, 7.607, 25.588], [8.842, 4.024, 21.951], [5.206, 6.464, 21.165], [7.134, 1.506, 19.914], [3.59, 1.207, 25.164], [7.075, 3.973, 19.981], [7.299, 6.78, 19.766], [5.262, 8.254, 17.943], [1.841, 2.356, 25.591], [5.336, 7.604, 25.586], [8.805, 6.526, 21.8], [7.254, 9.288, 19.902], [7.084, 6.457, 25.153], [10.425, 3.996, 19.899], [7.081, 5.202, 23.568], [5.531, 8.066, 19.798], [8.837, 9.044, 24.06], [0.091, 1.205, 25.164], [2.948, 6.367, 19.673], [4.268, 1.102, 19.715], [8.885, 7.939, 20.383], [7.093, 2.678, 23.77], [8.832, 7.606, 25.585], [0.109, 9.209, 19.949], [1.741, 4.029, 21.84], [1.834, 9.044, 24.061], [3.584, 7.927, 23.774], [1.87, 2.466, 18.013], [3.516, 8.981, 20.041], [1.835, 5.164, 25.534], [8.84, 2.357, 25.591], [8.855, 9.266, 21.934], [0.084, 6.458, 25.158], [8.6, 7.042, 13.871], [7.122, 0.044, 17.263], [0.741, 2.405, 10.171], [9.781, 4.756, 17.231], [8.234, 1.467, 14.964], [10.326, 1.485, 19.818], [1.951, 1.189, 21.201], [3.864, 7.227, 14.703], [3.215, 10.377, 17.545], [3.732, 4.647, 17.286], [6.016, 5.062, 15.414], [0.413, 0.524, 15.231]]}, "structure_after_r2SCAN": {"cell_angstrom": [10.5, 10.5, 31.0], "elements": "O Si O O O Si Si Si Si O O Si O O O O Si O O O O O O Si O Si O O O O O Si O O O O Si O O Si O O Si O Si Si O O O Si Si Si Si O Si Si O Si O O O Si Si O O O O O O O O O O Hf O O O Hf Hf Hf O O O Hf O O O O Hf Hf Hf Hf O Hf Hf O O O O O Hf Hf O O O Hf Hf Hf O O O O O O O Hf O O O O O O O Hf O O Hf Hf Hf O O Hf O O O O Hf O O O O O O Hf Cs Cs Cs Cs O O O Cs Cs Cs O Cs", "tags": "100111011111110000011000110101110111101010111000010100011101000001110001222211122121211111112122112221212221222211121112211212122111221122112212111111111111", "positions_angstrom": [[4.599, 9.297, 12.14], [4.524, 10.298, 6.072], [1.972, 4.996, 6.618], [3.359, -0.015, 10.134], [2.073, 5.51, 10.742], [3.636, 2.909, 12.62], [3.104, 3.962, 7.188], [0.86, 6.037, 11.676], [5.924, 9.123, 11.207], [0.914, 8.758, 10.418], [0.274, 4.807, 12.504], [0.836, 8.825, 12.109], [3.769, 1.319, 12.358], [6.74, 0.008, 11.394], [4.598, 0.019, 7.71], [3.506, 0.895, 5.409], [0.924, 6.164, 7.084], [7.426, 4.479, 6.465], [9.435, 8.549, 8.782], [10.11, 2.879, 14.009], [8.674, 1.617, 12.296], [1.912, 10.171, 7.014], [0.801, 6.593, 8.653], [9.848, 1.529, 6.416], [1.392, 7.302, 12.545], [8.538, 2.387, 13.784], [3.828, 8.836, 5.848], [7.354, 2.507, 10.246], [4.62, 3.964, 6.521], [2.173, 3.192, 13.241], [4.679, 5.991, 10.56], [0.028, 7.661, 9.622], [3.237, 8.404, 8.367], [4.868, 3.335, 13.539], [5.863, 5.641, 12.956], [1.099, 4.931, 15.052], [3.429, 10.373, 11.785], [7.57, 10.186, 7.666], [7.573, 3.693, 13.428], [2.565, 8.672, 6.892], [9.98, 9.177, 12.764], [9.697, 3.078, 6.823], [6.146, 4.309, 13.954], [6.581, 7.678, 11.53], [6.051, 6.12, 11.445], [2.15, 1.126, 6.292], [9.974, 0.565, 7.73], [9.91, 5.659, 6.7], [6.497, 2.114, 7.052], [3.486, 4.923, 10.243], [7.138, 0.727, 6.482], [7.854, 1.133, 11.028], [8.919, 4.444, 7.171], [8.658, 4.427, 8.79], [4.135, 9.626, 8.995], [7.345, 4.039, 9.692], [5.468, 9.017, 9.655], [0.813, 3.978, 13.86], [6.092, 4.233, 8.668], [2.05, 9.891, 12.423], [2.488, 2.455, 7.188], [8.942, 10.105, 8.548], [6.124, 3.7, 7.124], [1.508, 7.546, 6.41], [8.492, 1.073, 5.637], [7.204, 5.188, 10.795], [8.821, 0.356, 9.968], [10.084, 6.602, 10.787], [3.309, 4.565, 8.654], [6.03, 0.002, 5.536], [0.724, 1.404, 5.559], [3.747, 3.575, 11.114], [3.355, 1.851, 23.438], [5.106, 2.967, 23.72], [-0.141, 4.378, 23.238], [5.099, 4.338, 25.188], [1.543, 5.743, 21.565], [6.877, -0.693, 21.16], [6.77, 4.639, 21.058], [6.858, 0.384, 24.829], [6.856, 9.628, 23.247], [8.63, 0.468, 21.518], [1.604, 9.588, 25.201], [5.158, 1.823, 20.114], [6.853, 7.102, 23.43], [5.212, 8.464, 21.453], [1.57, 8.488, 21.606], [-0.213, 5.933, 19.569], [1.55, 7.031, 20.082], [3.474, -0.77, 21.048], [-0.176, 4.546, 21.14], [1.385, 1.97, 19.588], [3.344, 4.378, 23.238], [8.558, 1.882, 20.128], [8.609, 2.966, 23.722], [8.602, 4.341, 25.19], [5.169, 0.521, 21.603], [5.116, 3.269, 21.604], [8.611, 9.589, 25.199], [5.106, 9.589, 25.202], [5.103, 8.219, 23.73], [3.254, 4.492, 21.009], [3.352, 9.627, 23.246], [3.393, 2.885, 19.71], [-0.142, 1.851, 23.44], [3.349, 5.629, 24.823], [1.606, 2.969, 23.726], [-0.083, -0.669, 21.061], [-0.143, 9.629, 23.242], [-0.148, 7.103, 23.433], [5.109, 1.531, 25.249], [1.598, 6.782, 25.253], [8.597, 3.227, 21.614], [4.988, 5.672, 20.851], [6.913, 0.709, 19.594], [3.357, 0.382, 24.829], [6.85, 3.184, 19.625], [7.066, 5.979, 19.42], [5.037, 7.547, 17.628], [1.608, 1.531, 25.256], [5.104, 6.779, 25.251], [8.561, 5.731, 21.464], [7.031, 8.5, 19.553], [6.851, 5.632, 24.818], [10.159, 3.203, 19.553], [6.848, 4.377, 23.234], [5.299, 7.28, 19.51], [8.604, 8.219, 23.726], [-0.142, 0.38, 24.83], [2.753, 5.571, 19.344], [4.084, 0.264, 19.355], [8.652, 7.147, 20.064], [6.86, 1.852, 23.435], [8.599, 6.781, 25.25], [-0.118, 8.421, 19.584], [1.497, 3.214, 21.47], [1.602, 8.219, 23.726], [3.351, 7.102, 23.439], [1.678, 1.7, 17.726], [3.286, 8.168, 19.729], [1.602, 4.339, 25.2], [8.607, 1.532, 25.256], [8.632, 8.468, 21.589], [-0.148, 5.633, 24.823], [8.83, 6.907, 14.082], [6.517, -0.527, 17.072], [0.749, 2.132, 10.565], [8.496, 4.364, 17.229], [8.004, 1.531, 14.966], [10.106, 0.686, 19.474], [1.731, 0.384, 20.848], [3.955, 6.84, 15.098], [2.76, 9.54, 17.344], [3.362, 3.873, 16.995], [6.093, 4.808, 15.423], [-0.3, 0.482, 16.355]]}, "run_times": ["melt and quench of 2 cells with the learned potential PET-MAD, 64 runs (156 atoms): 2,062 to 5,764 s each on 4 vCPUs (AMD EPYC, Intel Xeon).", "r²SCAN relaxation, 125 runs (156 atoms): 145 to 1,074 s each on 16 vCPUs (AMD EPYC, Intel Xeon).", "HSE06 single point, 4 runs (156 atoms): 440 to 993 s each on 16 vCPUs (AMD EPYC, Intel Xeon)."]}